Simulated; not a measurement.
{"formula": "YSF", "space_group": "P6_3/mmc", "property": "Seebeck coefficient against doping and temperature", "of": {"carriers": "electrons"}, "method": {"name": "Boltzmann equation at a constant relaxation time, on HSE06's bands with spin–orbit coupling, as our own script fitted them to its levels and r²SCAN's", "program": "The DFT code and BoltzTraP2 26.3.1", "known_error": "In our only tests with gaps over 1 eV in r²SCAN, on three oxides and TiCoSb, whose gaps reach 2.2 eV, it fell short of all 14 measured coefficients, typically by a third. Our checks add no k-points between the lines that a note describes, so a value can occasionally be off by several times what they show, above all where many bands cross near an edge, as in a supercell."}, "notes": ["Each mass is that of one parabolic band with as many electrons and the same conductivity or Seebeck coefficient.", "The values without an axis are for grains of all orientations side by side.", "While one sign of carrier conducts, the coefficient depends on how the relaxation time changes with energy, and not on its length. The second set of values has scattering in proportion to the density of states, which in doped crystals missed measurements by more, nearly always falling short, and sometimes had the wrong sign.", "The highest power factor is sought among the dopings of 10¹⁷ to 10²¹ per cm³ that give the coefficient the carriers' own sign, and leave the Fermi level within 0.5 eV of the gap.", "Doping only moves the Fermi level in the static crystal's bands, which is crude at 10²¹ per cm³. Phonon drag and polarons are left out, and whether the crystal can be so doped or so heated isn't calculated.", "The remaining notes are on the crystal's structure and ground state.", "A real form can lie above another if it is made at high pressure or temperature. DFT can also misrank two forms, as r²SCAN puts rutile above anatase, and hcp Co above bcc.", "The gap in r²SCAN is typically 20 to 30% too narrow, by our tests."], "caution": "The crystal's structure or ground state is in some doubt; see the notes after the results.", "values": {"net_doping_per_cm3": [1e+18, 1e+19, 1e+20, 1e+21], "seebeck_coefficient_microvolt_per_K": {"300 K": [-556, -358, -173, -54], "600 K": [-650, -452, -259, -102], "900 K": [-707, -509, -313, -138]}, "seebeck_coefficient_with_scattering_by_density_of_states_microvolt_per_K": {"300 K": [-508, -312, -130, -23], "600 K": [-594, -397, -205, -59], "900 K": [-649, -451, -257, -95]}, "seebeck_coefficient_by_axis_microvolt_per_K": {"a": {"300 K": [-557, -360, -175, -58], "600 K": [-655, -458, -265, -110], "900 K": [-716, -518, -322, -148]}, "c": {"300 K": [-551, -354, null, null], "600 K": [null, null, null, null], "900 K": [null, null, null, null]}}, "conductivity_over_relaxation_time_1e18_per_ohm_m_s": {"300 K": [0.041, 0.41, 4.0, 35], "600 K": [0.038, 0.38, 3.7, 33], "900 K": [0.035, 0.35, 3.5, 32]}, "conductivity_over_relaxation_time_by_axis_1e18_per_ohm_m_s": {"a": {"300 K": [0.046, 0.46, 4.5, 42], "600 K": [0.044, 0.44, 4.4, 41], "900 K": [0.043, 0.43, 4.2, 41]}, "c": {"300 K": [0.03, 0.3, null, null], "600 K": [null, null, null, null], "900 K": [null, null, null, null]}}, "fermi_level_above_the_conduction_band_bottom_eV": {"300 K": [-0.1, -0.04, 0.03, 0.2], "600 K": [-0.26, -0.14, -0.01, 0.19], "900 K": [-0.44, -0.26, -0.08, 0.16]}, "conductivity_mass_in_electron_masses": {"300 K": [0.69, 0.69, 0.71, 0.82], "600 K": [0.74, 0.74, 0.75, 0.84], "900 K": [0.79, 0.8, 0.8, 0.87]}, "seebeck_mass_in_electron_masses": {"300 K": [1.6, 1.6, 1.6, 1.8], "600 K": [1.7, 1.7, 1.7, 1.8], "900 K": [1.7, 1.7, 1.8, 1.8]}, "highest_power_factor_over_relaxation_time_1e10_W_per_m_K2_s": {"300 K": 12, "600 K": 35, "900 K": 62}, "doping_at_that_power_factor_per_cm3": {"300 K": 2e+20, "600 K": 6e+20, "900 K": 1e+21}, "seebeck_coefficient_at_that_power_factor_microvolt_per_K": {"300 K": -133, "600 K": -127, "900 K": -141}, "gap_of_these_bands_eV": 3.53}, "structure": {"cell": {"a": 4.039, "c": 16.784}, "sites": [["Y", "2a", 0, 0, 0], ["Y", "2c", "1/3", "2/3", 0.25], ["S", "4f", "1/3", "2/3", 0.0861], ["F", "2b", 0, 0, 0.25], ["F", "2d", "1/3", "2/3", 0.75]], "relaxed_in": "r²SCAN", "starting_structure": "a measured one from the Crystallography Open Database"}, "ground_state": {"method": "r²SCAN", "program": "dft", "energy_above_hull_meV_per_atom": 40, "magnetic_order": "none"}, "notes_on_the_results": {"notes": ["The bands are r²SCAN's, corrected by a fit to HSE06's own levels at 45 k-points. Near the edges the fit misses a point that is left out of it by about 1 meV, on average.", "The bands have a gap of 3.53 eV, against a gap of 2.94 eV in r²SCAN with spin–orbit coupling.", "The sums count the calculated bands' states within 1.2 eV of the band edges, with BoltzTraP2's limit on the Fermi function's argument (fd._FD_XMAX) set to 60. For the second set, our script finds the mean squared velocity at each energy in bins of 0.005 meV, on up to eight randomly shifted k-meshes.", "BoltzTraP2 interpolated the bands from 130 k-points that symmetry leaves distinct, and misses further points near the edges by about 4 meV. The crystal's lattice planes lie up to 16.8 Å apart, so each k-point near a band edge was put on a line of 12 across the zone, at right angles to those planes. As a check, the sums were repeated with lines of half as many, and with a Fourier series that is smoother from one line to the next, each time with other random shifts. That changes the given tables of Seebeck coefficients and conductivities by 5% or less, with a coefficient's size taken as at least 86 μV/K and at most 500. Any that it changes by over 5%, or doesn't give, is null, as is an axis's coefficient wherever its conductivity is. So is any mass or power factor that rests on one, or itself changes by over 10%, or whose best doping isn't settled.", "The remaining notes are on the crystal's structure and ground state.", "The crystal lies 40 meV per atom above another structure of this formula, one from the Materials Project in space group P4/nmm."]}, "run_times": {"this_property": ["r²SCAN+SOC single point with band energies, 3 runs (12 atoms, 72 k-points): from 7 s (bands at 4 k-points) to 19 s (bands at 71 k-points) on 16 vCPUs (AMD EPYC), summing to 37 s.", "Gaussian-process model of a hybrid's correction to the bands, 3 runs: 1 to 2 s each on 4 vCPUs (Intel Xeon), summing to 5 s.", "HSE06+SOC single point with band energies, 2 runs (12 atoms, 16 k-points, light settings): 2.1 min (bands at 18 k-points) and 2.3 min (bands at 23 k-points) on 16 vCPUs (AMD EPYC).", "r²SCAN+SOC single point with band energies (12 atoms, 72 k-points, bands at 81 k-points): 25 s on 16 vCPUs (Intel Xeon).", "BoltzTraP2, band interpolation and Boltzmann transport, 3 runs (12 atoms, 11 bands): from 17 s (76 irreducible k-points) to 21 s (130 irreducible k-points) on 4 vCPUs (AMD EPYC), summing to 57 s.", "Together these used 91 vCPU-minutes."]}}